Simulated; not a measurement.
{"material": "amorphous Ga₀.₆Zn₀.₄O₁.₃ on Si", "family": "amorphous insulators on silicon, germanium and other cubic channels", "design": {"channel": "Si", "host": "Ga", "guest": "Zn", "share": 0.4, "nitrogen": 0}, "what": "one periodic stack of amorphous Ga₀.₆Zn₀.₄O₁.₃ and Si(001), with two interfaces", "formula": "Ga36Zn24O94Si88", "method": "A stack is periodic, with two abrupt interfaces on Si(001), and has no native oxide, interlayer, hydrogen or fixed charge. The insulator has just enough extra anions to take the electrons of the faces' cut bonds. The insulator was melted and quenched between the faces by the learned potential PET-MAD, with every mass set to 25 u, under restraints that keep the channel whole, its back bonds free of anions, the anions apart and the film unpolarised. Then r²SCAN relaxed it for up to about eight steps at one k-point, with the channel's inner planes held, and lined up the two sides by the potentials at their atoms. The insulator's edges are medians over 6 cells of the glass alone, which PET-MAD quenched and r²SCAN relaxed. They are from PBE0 with 1/ε∞ of exact exchange, in one snapshot of PET-MAD's zero-point and 300 K vibrations. The channel's edges are HSE06's at r²SCAN's lattice, with the valence edge raised as spin–orbit coupling raises r²SCAN's. The code is our DFT code, but for the channel's lattice and spin–orbit shift and the glass's ε∞, which are VASP's.", "check_against_measurements": {"summary": "This method failed its check, against internal photoemission from one group on 12 channels and photoemission from seven groups on silicon. Between channels, a change in the insulator's conduction edge over the channel's valence edge was 0.68 eV off (root mean square), where 0.5 was allowed and predicting no change gives 0.70. A change of insulator was 0.69 eV off for electrons, against 0.64, and 0.87 for holes, against 0.92. Without silica, both were about twice as far off as predicting no change. Against internal photoemission, the conduction edges of insulators other than silica lay 0.5 eV too low on silicon, on average, and 0.5 eV too high on germanium. Barriers for holes were 0.7 eV too high on average, and Al₂O₃'s and HfO₂'s on silicon 0.9 to 2.3 eV too high. Nine of the alloy channels weren't compared, SiGe among them. The channel's gap, which the barrier for electrons subtracts, is unchecked, as are the density, the permittivity and the bonds.", "properties": {}}, "caveats": ["The potential feels no long-range field, and it sets where the ions near the interface end up, and so the interface's dipole. Melting eight pairs again in r²SCAN moved their mean barriers by up to 0.7 eV, and the standard errors leave that out.", "A stack has a gap if r²SCAN gives it over 0.3 eV at its one k-point. The others are averaged in, and the mean is unsound if they are the majority.", "By our own rule, a cell is partly crystallised if its cations' strongest Bragg peak is over half a perfect crystal's. Glassy ones have 0.15 to 0.4 of it, and some lie between.", "The hybrid's gaps of these glasses can miss those of real films by about 2 eV either way. Silica's is 9.9 eV against a measured 8.9 (Afanas'ev and Stesmans, 2000)."], "this_stack": {"electron_barrier_ev": -0.527, "hole_barrier_ev": 3.568, "r2scan_gap_at_one_k_point_ev": 0.573}, "mean_of_all_stacks": {"electron_barrier_ev": null, "hole_barrier_ev": null, "percent_with_a_gap": 30.0}, "partly_crystallised": false, "strongest_bragg_peak_of_the_cations": 0.333, "mean_atom_of_the_channel_faces": {"bonds_to_insulator_anions": 2.062, "bonds_to_insulator_cations": 0.0, "bonds_along_the_face": 0.0, "share_with_under_four_bonds": 0.0}, "largest_force_left_ev_angstrom": 0.836, "quench_ps": 14.4, "structure_from_learned_potential": {"lattice_angstrom": [[10.88, 0.0, 0.0], [0.0, 10.88, 0.0], [0.0, 0.0, 32.563]], "sites_fractional": [["Si", 0.9739, 0.9809, 0.4163], ["Si", 0.2703, 0.2455, 0.4197], ["Si", 0.9865, 0.4796, 0.4166], ["Si", 0.274, 0.7784, 0.4229], ["Si", 0.4849, 0.9844, 0.417], ["Si", 0.7729, 0.2779, 0.4209], ["Si", 0.4403, 0.4726, 0.4435], ["Si", 0.7746, 0.77, 0.4132], ["Si", 0.1269, 0.363, 0.3784], ["Si", 0.3787, 0.121, 0.3738], ["Si", 0.1281, 0.8756, 0.3781], ["Si", 0.379, 0.6163, 0.3859], ["Si", 0.6204, 0.3814, 0.3802], ["Si", 0.8712, 0.1294, 0.3765], ["Si", 0.6276, 0.8771, 0.3754], ["Si", 0.8806, 0.6221, 0.3741], ["Si", 0.0007, 0.2479, 0.3343], ["Si", 0.2484, 0.9991, 0.334], ["Si", 0.0051, 0.7509, 0.3343], ["Si", 0.2517, 0.4991, 0.3382], ["Si", 0.5058, 0.2534, 0.3354], ["Si", 0.7485, 0.0042, 0.3338], ["Si", 0.4987, 0.7435, 0.3374], ["Si", 0.7467, 0.497, 0.3352], ["Si", 0.125, 0.125, 0.2923], ["Si", 0.375, 0.375, 0.2923], ["Si", 0.125, 0.625, 0.2923], ["Si", 0.375, 0.875, 0.2923], ["Si", 0.625, 0.125, 0.2923], ["Si", 0.875, 0.375, 0.2923], ["Si", 0.625, 0.625, 0.2923], ["Si", 0.875, 0.875, 0.2923], ["Si", 0.0, 0.0, 0.2506], ["Si", 0.25, 0.25, 0.2506], ["Si", 0.0, 0.5, 0.2506], ["Si", 0.25, 0.75, 0.2506], ["Si", 0.5, 0.0, 0.2506], ["Si", 0.75, 0.25, 0.2506], ["Si", 0.5, 0.5, 0.2506], ["Si", 0.75, 0.75, 0.2506], ["Si", 0.125, 0.375, 0.2088], ["Si", 0.375, 0.125, 0.2088], ["Si", 0.125, 0.875, 0.2088], ["Si", 0.375, 0.625, 0.2088], ["Si", 0.625, 0.375, 0.2088], ["Si", 0.875, 0.125, 0.2088], ["Si", 0.625, 0.875, 0.2088], ["Si", 0.875, 0.625, 0.2088], ["Si", 0.0, 0.25, 0.1671], ["Si", 0.25, 0.0, 0.1671], ["Si", 0.0, 0.75, 0.1671], ["Si", 0.25, 0.5, 0.1671], ["Si", 0.5, 0.25, 0.1671], ["Si", 0.75, 0.0, 0.1671], ["Si", 0.5, 0.75, 0.1671], ["Si", 0.75, 0.5, 0.1671], ["Si", 0.125, 0.125, 0.1253], ["Si", 0.375, 0.375, 0.1253], ["Si", 0.125, 0.625, 0.1253], ["Si", 0.375, 0.875, 0.1253], ["Si", 0.625, 0.125, 0.1253], ["Si", 0.875, 0.375, 0.1253], ["Si", 0.625, 0.625, 0.1253], ["Si", 0.875, 0.875, 0.1253], ["Si", 0.0009, 0.0029, 0.0834], ["Si", 0.246, 0.252, 0.0836], ["Si", 0.0008, 0.4994, 0.0824], ["Si", 0.2501, 0.7516, 0.0827], ["Si", 0.5011, 0.9999, 0.0822], ["Si", 0.7516, 0.2475, 0.0812], ["Si", 0.5053, 0.4955, 0.0838], ["Si", 0.7508, 0.749, 0.0855], ["Si", 0.1273, 0.3792, 0.0392], ["Si", 0.3673, 0.1235, 0.0425], ["Si", 0.1271, 0.8818, 0.0412], ["Si", 0.3844, 0.6274, 0.0441], ["Si", 0.6275, 0.3725, 0.0388], ["Si", 0.881, 0.1246, 0.0385], ["Si", 0.637, 0.8757, 0.0427], ["Si", 0.8703, 0.6243, 0.0432], ["Si", 0.0208, 0.2377, 0.9959], ["Si", 0.2272, 0.0244, 0.9956], ["Si", 0.9865, 0.7626, 0.005], ["Si", 0.2832, 0.4864, 0.0017], ["Si", 0.4757, 0.2609, 0.0013], ["Si", 0.7841, 0.9689, 0.9982], ["Si", 0.5283, 0.7347, 0.0032], ["Si", 0.7327, 0.5226, 0.9974], ["O", 0.0562, 0.5306, 0.4563], ["Ga", 0.2707, 0.6447, 0.5085], ["Zn", 0.0056, 0.5182, 0.5099], ["Zn", 0.6765, 0.5958, 0.7754], ["O", 0.7633, 0.1276, 0.5399], ["O", 0.4266, 0.104, 0.6422], ["O", 0.2602, 0.3423, 0.6291], ["O", 0.6057, 0.5948, 0.7167], ["Ga", 0.1819, 0.2642, 0.7485], ["Zn", 0.8577, 0.3645, 0.7459], ["O", 0.3624, 0.8875, 0.5959], ["O", 0.4064, 0.6637, 0.5461], ["O", 0.7461, 0.5256, 0.612], ["O", 0.225, 0.7484, 0.4688], ["Zn", 0.9245, 0.8346, 0.9142], ["O", 0.125, 0.1328, 0.9871], ["O", 0.4977, 0.4235, 0.5763], ["O", 0.7673, 0.9541, 0.7524], ["O", 0.9082, 0.653, 0.5419], ["O", 0.2566, 0.1657, 0.7897], ["Zn", 0.3722, 0.0712, 0.4978], ["O", 0.5745, 0.8595, 0.7083], ["Zn", 0.2603, 0.5558, 0.7288], ["O", 0.1872, 0.1885, 0.6967], ["O", 0.0621, 0.686, 0.9723], ["O", 0.3136, 0.6386, 0.8222], ["O", 0.6333, 0.9615, 0.602], ["O", 0.5413, 0.3344, 0.7435], ["O", 0.9048, 0.027, 0.614], ["Ga", 0.3809, 0.4467, 0.6199], ["Ga", 0.4051, 0.7193, 0.5994], ["Ga", 0.2007, 0.514, 0.8343], ["Zn", 0.0612, 0.3449, 0.9027], ["O", 0.7718, 0.8788, 0.882], ["O", 0.0744, 0.8627, 0.5812], ["O", 0.8764, 0.8721, 0.4273], ["Ga", 0.4686, 0.6037, 0.8462], ["Ga", 0.6679, 0.764, 0.8614], ["Ga", 0.2153, 0.9562, 0.5781], ["O", 0.295, 0.398, 0.7477], ["O", 0.0391, 0.9684, 0.9023], ["Ga", 0.5928, 0.9006, 0.7649], ["O", 0.1474, 0.5942, 0.5423], ["O", 0.4321, 0.8955, 0.7952], ["O", 0.3767, 0.343, 0.433], ["O", 0.7802, 0.215, 0.774], ["O", 0.3124, 0.0379, 0.871], ["O", 0.3023, 0.601, 0.6257], ["O", 0.9749, 0.2917, 0.9516], ["O", 0.5238, 0.4123, 0.6539], ["O", 0.1741, 0.0909, 0.6108], ["O", 0.2559, 0.5442, 0.9563], ["Ga", 0.6129, 0.2048, 0.7724], ["Ga", 0.6374, 0.3907, 0.6113], ["O", 0.3425, 0.6996, 0.7041], ["O", 0.5082, 0.2436, 0.8149], ["Ga", 0.2005, 0.9222, 0.8934], ["O", 0.5168, 0.0523, 0.461], ["Zn", 0.8764, 0.5604, 0.8781], ["O", 0.3048, 0.3817, 0.8296], ["Zn", 0.6952, 0.5648, 0.4724], ["Zn", 0.4011, 0.7132, 0.9225], ["O", 0.5621, 0.0589, 0.8829], ["Zn", 0.5371, 0.2439, 0.8734], ["O", 0.913, 0.3929, 0.8698], ["O", 0.5411, 0.7079, 0.6348], ["O", 0.7273, 0.2413, 0.617], ["Ga", 0.7945, 0.5412, 0.5577], ["Ga", 0.8569, 0.2467, 0.5137], ["O", 0.4564, 0.5476, 0.8996], ["Ga", 0.0445, 0.6961, 0.5706], ["O", 0.7066, 0.6055, 0.8696], ["O", 0.7793, 0.4848, 0.9521], ["Zn", 0.7243, 0.6962, 0.6344], ["O", 0.6574, 0.0741, 0.6792], ["O", 0.5358, 0.0652, 0.7511], ["O", 0.8873, 0.8607, 0.9807], ["O", 0.9849, 0.6823, 0.8945], ["O", 0.7519, 0.2212, 0.468], ["Zn", 0.3546, 0.0445, 0.766], ["O", 0.2401, 0.7597, 0.9051], ["Ga", 0.7159, 0.0329, 0.9027], ["Ga", 0.5073, 0.7092, 0.6906], ["Ga", 0.4817, 0.0223, 0.5926], ["O", 0.0159, 0.1947, 0.5299], ["O", 0.0936, 0.2143, 0.8594], ["Ga", 0.7674, 0.2049, 0.6718], ["O", 0.0468, 0.0207, 0.75], ["O", 0.8844, 0.1003, 0.6967], ["O", 0.3633, 0.5182, 0.4869], ["Ga", 0.4959, 0.025, 0.6899], ["Zn", 0.8137, 0.3046, 0.9159], ["O", 0.4822, 0.1018, 0.5434], ["O", 0.067, 0.5144, 0.802], ["Ga", 0.7512, 0.073, 0.5927], ["O", 0.0072, 0.0412, 0.4599], ["Zn", 0.0194, 0.1238, 0.5837], ["O", 0.9316, 0.0059, 0.8166], ["O", 0.9618, 0.7636, 0.7825], ["O", 0.0923, 0.5892, 0.7139], ["O", 0.38, 0.3749, 0.9868], ["Zn", 0.4595, 0.9489, 0.8534], ["O", 0.3425, 0.9763, 0.71], ["O", 0.1624, 0.4913, 0.8895], ["O", 0.5307, 0.5215, 0.8024], ["O", 0.4989, 0.7698, 0.8669], ["O", 0.8244, 0.8261, 0.6606], ["Zn", 0.0673, 0.0579, 0.692], ["Ga", 0.1302, 0.6389, 0.923], ["Ga", 0.9784, 0.0833, 0.8659], ["O", 0.7092, 0.7177, 0.4531], ["O", 0.2406, 0.1747, 0.464], ["Ga", 0.2726, 0.1864, 0.6465], ["Ga", 0.1146, 0.104, 0.4946], ["Ga", 0.4287, 0.3813, 0.7879], ["O", 0.6222, 0.6237, 0.9878], ["O", 0.109, 0.8907, 0.6719], ["Ga", 0.8982, 0.0952, 0.7627], ["O", 0.5642, 0.4498, 0.4727], ["O", 0.8719, 0.3891, 0.433], ["Ga", 0.6039, 0.4304, 0.7031], ["Ga", 0.0685, 0.8978, 0.7879], ["O", 0.6461, 0.3315, 0.9045], ["O", 0.0068, 0.6812, 0.626], ["O", 0.5107, 0.1763, 0.9636], ["O", 0.7256, 0.0234, 0.9576], ["O", 0.8351, 0.1419, 0.8873], ["Zn", 0.9882, 0.3508, 0.8186], ["Zn", 0.8287, 0.8588, 0.8026], ["O", 0.8392, 0.532, 0.7633], ["O", 0.3801, 0.8839, 0.4312], ["Ga", 0.992, 0.6103, 0.761], ["O", 0.4744, 0.802, 0.9639], ["O", 0.758, 0.3563, 0.6956], ["O", 0.0137, 0.2783, 0.7642], ["Ga", 0.5003, 0.521, 0.528], ["O", 0.8701, 0.408, 0.5308], ["Ga", 0.9809, 0.8589, 0.6337], ["Ga", 0.2676, 0.206, 0.8475], ["Ga", 0.2922, 0.7969, 0.805], ["Zn", 0.1393, 0.611, 0.656], ["Zn", 0.6265, 0.1087, 0.5031], ["Zn", 0.6323, 0.5006, 0.9138], ["Zn", 0.4001, 0.1001, 0.9264], ["Ga", 0.7685, 0.9509, 0.6946], ["O", 0.6563, 0.5847, 0.531], ["O", 0.2236, 0.0096, 0.5246], ["O", 0.6672, 0.7773, 0.8006], ["O", 0.1721, 0.8801, 0.8332], ["O", 0.3553, 0.2579, 0.8956], ["O", 0.1962, 0.8085, 0.7584], ["Ga", 0.2402, 0.8425, 0.7053], ["O", 0.2756, 0.9858, 0.9502], ["Zn", 0.3325, 0.422, 0.9156]]}, "structure_after_r2scan": {"lattice_angstrom": [[10.88, 0.0, 0.0], [0.0, 10.88, 0.0], [0.0, 0.0, 32.563]], "sites_fractional": [["Si", 0.9752, 0.9889, 0.4146], ["Si", 0.2622, 0.2515, 0.4188], ["Si", 0.9901, 0.4784, 0.4158], ["Si", 0.2679, 0.7843, 0.4203], ["Si", 0.4825, 0.9859, 0.4182], ["Si", 0.7818, 0.2714, 0.421], ["Si", 0.4227, 0.4925, 0.4373], ["Si", 0.7815, 0.7723, 0.4154], ["Si", 0.1234, 0.3626, 0.3764], ["Si", 0.3766, 0.1228, 0.3757], ["Si", 0.1256, 0.882, 0.3767], ["Si", 0.3653, 0.6254, 0.3813], ["Si", 0.6376, 0.3653, 0.378], ["Si", 0.8693, 0.129, 0.3739], ["Si", 0.6272, 0.8752, 0.3784], ["Si", 0.8832, 0.6247, 0.3755], ["Si", 0.9988, 0.2479, 0.3329], ["Si", 0.2503, 0.0016, 0.3336], ["Si", 0.0048, 0.7517, 0.3341], ["Si", 0.2477, 0.4975, 0.3361], ["Si", 0.5007, 0.2522, 0.3357], ["Si", 0.7447, 0.9998, 0.334], ["Si", 0.4996, 0.7466, 0.3371], ["Si", 0.7501, 0.5028, 0.3355], ["Si", 0.125, 0.125, 0.2923], ["Si", 0.375, 0.375, 0.2923], ["Si", 0.125, 0.625, 0.2923], ["Si", 0.375, 0.875, 0.2923], ["Si", 0.625, 0.125, 0.2923], ["Si", 0.875, 0.375, 0.2923], ["Si", 0.625, 0.625, 0.2923], ["Si", 0.875, 0.875, 0.2923], ["Si", 0.0, 0.0, 0.2506], ["Si", 0.25, 0.25, 0.2506], ["Si", 0.0, 0.5, 0.2506], ["Si", 0.25, 0.75, 0.2506], ["Si", 0.5, 0.0, 0.2506], ["Si", 0.75, 0.25, 0.2506], ["Si", 0.5, 0.5, 0.2506], ["Si", 0.75, 0.75, 0.2506], ["Si", 0.125, 0.375, 0.2088], ["Si", 0.375, 0.125, 0.2088], ["Si", 0.125, 0.875, 0.2088], ["Si", 0.375, 0.625, 0.2088], ["Si", 0.625, 0.375, 0.2088], ["Si", 0.875, 0.125, 0.2088], ["Si", 0.625, 0.875, 0.2088], ["Si", 0.875, 0.625, 0.2088], ["Si", 0.0, 0.25, 0.1671], ["Si", 0.25, 0.0, 0.1671], ["Si", 0.0, 0.75, 0.1671], ["Si", 0.25, 0.5, 0.1671], ["Si", 0.5, 0.25, 0.1671], ["Si", 0.75, 0.0, 0.1671], ["Si", 0.5, 0.75, 0.1671], ["Si", 0.75, 0.5, 0.1671], ["Si", 0.125, 0.125, 0.1253], ["Si", 0.375, 0.375, 0.1253], ["Si", 0.125, 0.625, 0.1253], ["Si", 0.375, 0.875, 0.1253], ["Si", 0.625, 0.125, 0.1253], ["Si", 0.875, 0.375, 0.1253], ["Si", 0.625, 0.625, 0.1253], ["Si", 0.875, 0.875, 0.1253], ["Si", 0.9995, 0.0036, 0.0831], ["Si", 0.2457, 0.252, 0.0834], ["Si", 0.9987, 0.5008, 0.0827], ["Si", 0.2493, 0.7526, 0.0827], ["Si", 0.4996, 0.0004, 0.082], ["Si", 0.7499, 0.2484, 0.0811], ["Si", 0.5046, 0.4964, 0.0835], ["Si", 0.7483, 0.7502, 0.0859], ["Si", 0.1244, 0.3803, 0.0395], ["Si", 0.3668, 0.1239, 0.0416], ["Si", 0.1249, 0.8815, 0.0407], ["Si", 0.382, 0.6277, 0.0439], ["Si", 0.6257, 0.3725, 0.0379], ["Si", 0.8767, 0.1245, 0.038], ["Si", 0.6332, 0.8738, 0.0424], ["Si", 0.8653, 0.6249, 0.0436], ["Si", 0.0172, 0.2392, 0.997], ["Si", 0.2222, 0.0271, 0.9963], ["Si", 0.98, 0.7633, 0.006], ["Si", 0.2787, 0.488, 0.0022], ["Si", 0.472, 0.2639, 0.0001], ["Si", 0.778, 0.9683, 0.9983], ["Si", 0.526, 0.7321, 0.0025], ["Si", 0.731, 0.5232, 0.9971], ["O", 0.0604, 0.5251, 0.4561], ["Ga", 0.2626, 0.6554, 0.5075], ["Zn", 0.9883, 0.5389, 0.507], ["Zn", 0.6528, 0.6149, 0.7776], ["O", 0.747, 0.1464, 0.542], ["O", 0.4089, 0.1167, 0.6436], ["O", 0.2412, 0.3541, 0.6312], ["O", 0.5824, 0.61, 0.7196], ["Ga", 0.1592, 0.2766, 0.7498], ["Zn", 0.8316, 0.3817, 0.749], ["O", 0.3452, 0.9039, 0.5956], ["O", 0.3888, 0.685, 0.5478], ["O", 0.7159, 0.548, 0.6077], ["O", 0.2164, 0.7486, 0.4652], ["Zn", 0.905, 0.8512, 0.915], ["O", 0.1225, 0.1365, 0.9865], ["O", 0.4722, 0.4395, 0.5793], ["O", 0.7449, 0.9698, 0.7553], ["O", 0.892, 0.6618, 0.5407], ["O", 0.2347, 0.1787, 0.7907], ["Zn", 0.3615, 0.0806, 0.4985], ["O", 0.5503, 0.8734, 0.7101], ["Zn", 0.2325, 0.5704, 0.7309], ["O", 0.1633, 0.2028, 0.6977], ["O", 0.049, 0.6773, 0.9741], ["O", 0.2891, 0.6526, 0.8229], ["O", 0.6175, 0.976, 0.6011], ["O", 0.5172, 0.3486, 0.7454], ["O", 0.8892, 0.043, 0.6145], ["Ga", 0.3572, 0.4644, 0.6244], ["Ga", 0.379, 0.7365, 0.603], ["Ga", 0.1775, 0.5282, 0.8356], ["Zn", 0.0425, 0.3594, 0.9056], ["O", 0.7566, 0.8956, 0.8779], ["O", 0.0567, 0.8761, 0.5804], ["O", 0.8803, 0.8796, 0.4259], ["Ga", 0.4435, 0.6209, 0.8475], ["Ga", 0.6449, 0.7781, 0.8631], ["Ga", 0.1973, 0.9696, 0.5782], ["O", 0.2701, 0.4116, 0.7491], ["O", 0.0219, 0.9836, 0.9034], ["Ga", 0.5738, 0.9147, 0.7662], ["O", 0.1334, 0.6123, 0.5395], ["O", 0.4103, 0.9084, 0.7958], ["O", 0.3534, 0.3642, 0.4311], ["O", 0.7558, 0.232, 0.7762], ["O", 0.2929, 0.0514, 0.8713], ["O", 0.2745, 0.6169, 0.6263], ["O", 0.9665, 0.2949, 0.9536], ["O", 0.5037, 0.4306, 0.656], ["O", 0.1607, 0.1069, 0.6098], ["O", 0.248, 0.5502, 0.9576], ["Ga", 0.589, 0.2191, 0.7747], ["Ga", 0.6164, 0.4074, 0.6133], ["O", 0.3185, 0.711, 0.7051], ["O", 0.4835, 0.2582, 0.817], ["Ga", 0.1823, 0.9344, 0.894], ["O", 0.5104, 0.0535, 0.4626], ["Zn", 0.8523, 0.5721, 0.8866], ["O", 0.2809, 0.3957, 0.8307], ["Zn", 0.6702, 0.5714, 0.4635], ["Zn", 0.3769, 0.7243, 0.9257], ["O", 0.5469, 0.0733, 0.8817], ["Zn", 0.5187, 0.2599, 0.8754], ["O", 0.8951, 0.4083, 0.8726], ["O", 0.5176, 0.7228, 0.6367], ["O", 0.7079, 0.2582, 0.6192], ["Ga", 0.7764, 0.5489, 0.5547], ["Ga", 0.8454, 0.2575, 0.5146], ["O", 0.4332, 0.5618, 0.9001], ["Ga", 0.0281, 0.7094, 0.57], ["O", 0.6863, 0.6236, 0.8752], ["O", 0.7808, 0.4879, 0.9515], ["Zn", 0.7006, 0.7197, 0.6345], ["O", 0.6394, 0.0861, 0.6803], ["O", 0.5133, 0.0806, 0.7523], ["O", 0.883, 0.8621, 0.9808], ["O", 0.965, 0.6982, 0.8962], ["O", 0.7481, 0.2229, 0.4673], ["Zn", 0.3321, 0.0566, 0.7668], ["O", 0.2197, 0.7712, 0.9061], ["Ga", 0.6977, 0.0453, 0.9033], ["Ga", 0.4845, 0.7229, 0.693], ["Ga", 0.465, 0.0374, 0.594], ["O", 0.003, 0.2021, 0.5294], ["O", 0.0745, 0.2316, 0.8606], ["Ga", 0.7449, 0.2211, 0.6744], ["O", 0.0246, 0.0329, 0.7506], ["O", 0.8647, 0.1196, 0.6991], ["O", 0.3841, 0.5399, 0.4854], ["Ga", 0.4774, 0.037, 0.6917], ["Zn", 0.7929, 0.3208, 0.9178], ["O", 0.4677, 0.1153, 0.5439], ["O", 0.0456, 0.5257, 0.8025], ["Ga", 0.7344, 0.0911, 0.5953], ["O", 0.0054, 0.0577, 0.4566], ["Zn", 0.0041, 0.1402, 0.5848], ["O", 0.9156, 0.0297, 0.8183], ["O", 0.9377, 0.7816, 0.7864], ["O", 0.065, 0.6078, 0.7165], ["O", 0.3755, 0.3777, 0.9864], ["Zn", 0.4402, 0.9641, 0.8535], ["O", 0.3202, 0.9912, 0.7105], ["O", 0.1416, 0.5052, 0.8909], ["O", 0.507, 0.5371, 0.8043], ["O", 0.4759, 0.7853, 0.8678], ["O", 0.8047, 0.8443, 0.6618], ["Zn", 0.0448, 0.0705, 0.6929], ["Ga", 0.1109, 0.6498, 0.9235], ["Ga", 0.9605, 0.1021, 0.8686], ["O", 0.7418, 0.718, 0.4591], ["O", 0.2349, 0.1842, 0.4637], ["Ga", 0.2538, 0.198, 0.6482], ["Ga", 0.1055, 0.1163, 0.4946], ["Ga", 0.4056, 0.3967, 0.7895], ["O", 0.6169, 0.6199, 0.984], ["O", 0.0881, 0.9054, 0.6717], ["Ga", 0.8847, 0.1209, 0.7656], ["O", 0.5688, 0.4594, 0.4376], ["O", 0.8793, 0.3826, 0.4312], ["Ga", 0.5814, 0.4465, 0.7058], ["Ga", 0.047, 0.9139, 0.7895], ["O", 0.6259, 0.3544, 0.9048], ["O", 0.9841, 0.696, 0.6248], ["O", 0.5061, 0.1847, 0.9606], ["O", 0.7141, 0.0114, 0.9568], ["O", 0.8161, 0.1579, 0.8903], ["Zn", 0.9665, 0.366, 0.8213], ["Zn", 0.8071, 0.8824, 0.8075], ["O", 0.8146, 0.5487, 0.7659], ["O", 0.3792, 0.882, 0.4303], ["Ga", 0.966, 0.6285, 0.7642], ["O", 0.4727, 0.8031, 0.9636], ["O", 0.7353, 0.3731, 0.6978], ["O", 0.9885, 0.2878, 0.7666], ["Ga", 0.4808, 0.5449, 0.5355], ["O", 0.8596, 0.4196, 0.5286], ["Ga", 0.9599, 0.8736, 0.6338], ["Ga", 0.2479, 0.2196, 0.8484], ["Ga", 0.2704, 0.8108, 0.8054], ["Zn", 0.1094, 0.6298, 0.6589], ["Zn", 0.6143, 0.1144, 0.5058], ["Zn", 0.6072, 0.5205, 0.918], ["Zn", 0.3829, 0.1125, 0.927], ["Ga", 0.7549, 0.9681, 0.6977], ["O", 0.6386, 0.5611, 0.522], ["O", 0.211, 0.0182, 0.5239], ["O", 0.6468, 0.7914, 0.8027], ["O", 0.1517, 0.893, 0.8345], ["O", 0.3353, 0.2696, 0.8965], ["O", 0.1737, 0.8251, 0.7592], ["Ga", 0.2188, 0.856, 0.7058], ["O", 0.2682, 0.989, 0.95], ["Zn", 0.3158, 0.4325, 0.9164]]}, "definitions": "The barrier for holes is the channel's valence edge less the insulator's, and that for electrons is the insulator's conduction edge less the channel's. By our own rule, the glass's valence edge passes over one filled level for every 20 anions, which in oxides usually puts it 0.2 to 0.7 eV under the highest, and with nitrogen can put it further. Its conduction edge passes over up to as many empty levels that are spread over fewer than ten atoms.", "notes_on_the_results": {"why_null": "Most of this design's stacks have no gap, so charge can cross their interfaces and pin the line-up. The mean barriers are left null, as are those of each stack with no gap."}, "run_times": ["r²SCAN and HSE06 on the channel's crystal in our DFT code (8 atoms): 26 s on 16 vCPUs (Intel Xeon).", "melt, quench and vibrations of the glass with PET-MAD, 6 runs (131 atoms): 2,308 to 2,856 s each on 4 vCPUs (AMD EPYC).", "r²SCAN relaxation of the glass in our DFT code, 6 runs (131 atoms): 234 to 1,365 s each on 16 vCPUs (AMD EPYC, Intel Xeon).", "levels of the glass in our DFT code, once with HSE06 and twice with dielectric-dependent PBE0, 6 runs (131 atoms): 646 to 1,236 s each on 16 vCPUs (Intel Xeon).", "melt and quench of the insulator on the channel with PET-MAD, 10 runs (242 atoms): 723 to 1,331 s each on 16 vCPUs (AMD EPYC, Intel Xeon).", "r²SCAN relaxation of the stack in our DFT code, 10 runs (242 atoms): 180 to 331 s each on 16 vCPUs (AMD EPYC, Intel Xeon)."]}